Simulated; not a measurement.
{"formula": "La3N2Br3", "space_group": "Cmcm", "property": "orbital make-up of the electronic states", "method": {"name": "r²SCAN+rVV10, with Löwdin's projections of the states", "program": "our DFT code", "known_error": "In our tests on 61 crystals, our DFT code and VASP agreed within 0.05 eV on a centre and 1 point on a share nine times in ten, but another choice of orbitals often changes a share by 10 to 60% of itself, and typically moves a centre by 0.1 eV, or by 0.3 for an early metal's d and 0.7 for a metal's p."}, "notes": ["Our DFT code projects the states on free atoms' orbitals, made orthogonal by Löwdin's method, and our own script averages over energy, so counts and shares are approximate.", "A shell's centre is the mean energy of the middle 80% of its filled states, over all its element's atoms, and its marks are the means around their 10% and 90% points. Its count includes its share of the bonds, so a formally empty shell has one too.", "What a shell has below the lowest energy that is counted, as in the 2s bands of N, O and F, is left out, so its count can be short.", "Energies are from the valence-band top, and states are counted down to −12 eV. A shell may have gaps between its marks, so its centre is a mean and needn't be a level. Weight in a distant band can pull a mark far out, and the centre too.", "The shares of the highest filled and the lowest empty state are means over any states that are degenerate with them. Those within 0.3 eV can differ, since a flatter band nearby can outweigh that state.", "The rest of the states lies in shells that aren't named, such as most elements' outer s, or in no orbital, as between the atoms. Most metals' empty p shells aren't projected on, so their neighbours' counts and shares take in part of that weight.", "The d shell of La is wide enough to take in part of the neighbours' states, so its weight in the filled states can be too high.", "The f shell of La is empty in the free atom, so its count is mixed in from other states, and its weight in the filled states depends much on the projection.", "r²SCAN puts the empty f levels of La too low, so their share of the lowest empty states can be too high.", "These states are calculated without spin–orbit coupling, which would split Br 4p.", "The remaining notes are on the crystal's structure and ground state.", "The gap in r²SCAN+rVV10 is typically 20 to 30% too narrow, by our tests."], "caution": "The crystal's structure or ground state is in some doubt; see the notes after the results.", "structure": {"cell": {"a": 4.026, "b": 14.054, "c": 13.855}, "sites": [["La", "4c", 0, 0.2105, 0.25], ["La", "8f", 0, 0.1514, 0.5354], ["N", "8f", 0, 0.2656, 0.0873], ["Br", "4c", 0, 0.8721, 0.25], ["Br", "8f", 0, 0.4441, 0.6211]], "relaxed_in": "r²SCAN+rVV10", "starting_structure": "a calculated one from the Alexandria database"}, "values": {"filled_shells": {"La 5d": {"electrons_per_atom": 1.6, "centre_eV": -2.3, "lower_mark_eV": -7.6, "upper_mark_eV": -0.7}, "La 4f": {"electrons_per_atom": 0.2, "centre_eV": -1.14, "lower_mark_eV": -5.1, "upper_mark_eV": -0.2}, "N 2p": {"electrons_per_atom": 3.9, "centre_eV": -0.94, "lower_mark_eV": -1.8, "upper_mark_eV": -0.3}, "Br 4p": {"electrons_per_atom": 5.3, "centre_eV": -3.5, "lower_mark_eV": -4.4, "upper_mark_eV": -2.3}}, "shares_within_0.3_eV_of_the_valence_band_top_percent": {"N 2p": 71, "La 4f": 10, "La 5d": 10, "Br 4p": 4, "the rest": 6}, "shares_within_0.3_eV_of_the_conduction_band_bottom_percent": {"La 5d": 75, "Br 4p": 9, "La 4f": 5, "N 2p": 3, "the rest": 8}, "shares_of_the_highest_filled_state_percent": {"N 2p": 73, "La 4f": 12, "La 5d": 6, "Br 4p": 3, "the rest": 6}, "shares_of_the_lowest_empty_state_percent": {"La 5d": 77, "Br 4p": 8, "La 4f": 5, "N 2p": 3, "the rest": 7}}, "ground_state": {"method": "r²SCAN+rVV10", "program": "our DFT code", "energy_above_hull_meV_per_atom": 78, "magnetic_order": "none"}, "notes_on_the_results": {"notes": ["The remaining notes are on the crystal's structure and ground state.", "The crystal's strongest bonds, judged by their lengths, formed layers before its relaxation, and now form a three-dimensional network.", "The crystal lies 78 meV per atom above another structure of this formula, one from our own calculations in space group Cmcm too but with its atoms arranged differently."]}, "run_times": {"this_property": ["Our DFT code, r²SCAN+rVV10 single point with density of states (16 atoms, 147 k-points, 784-point k-mesh for the density of states): 58 s on 16 vCPUs (Intel Xeon)."]}}